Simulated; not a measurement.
{"formula": "Na2SrV4O12", "space_group": "P4/nbm", "property": "electronic permittivity and Born charges", "method": {"name": "HSE06 perturbation theory, with the ions held, on the structure from r²SCAN", "program": "dft", "known_error": "In our tests of HSE06 on 19 crystals without moments, the electronic permittivity was typically 2% from the measured one, and at worst 35% too low."}, "notes": ["The indices and the reflectance, at normal incidence, hold well below the gap and above the vibrations, and the polarisability is by Clausius and Mossotti's relation. A single permittivity is a mean over directions, and the single index and the reflectance follow from the mean electronic permittivity. The principal indices are listed lowest first, and the birefringence is their spread.", "Tensors have x along a and y in the plane of a and b, and a Born tensor is that of the atom at its site's listed position, with a row for each direction of the field. An element's sites are numbered in the structure's order.", "The structure's stability wasn't tested in HSE06.", "The remaining notes are on the crystal's structure and ground state.", "In a chromate or an alkali metal's vanadate, the gap in r²SCAN can be too wide, as four were by 15 to 23% in our tests."], "values": {"electronic_permittivity": 3.14, "refractive_index": 1.77, "principal_refractive_indices": [1.685, 1.816, 1.816], "birefringence": 0.131, "reflectance_below_the_gap": 0.078, "electronic_polarisability_Å3_per_formula_unit": 27.6, "electronic_permittivity_tensor": [[3.3, 0, 0], [0, 3.3, 0], [0, 0, 2.84]], "born_charges_e": [{"site": "Na", "mean": 1.24, "tensor": [[1.13, -0.26, -0.16], [-0.26, 1.13, 0.16], [-0.05, 0.05, 1.45]]}, {"site": "Sr", "mean": 3.16, "tensor": [[3.17, 0, 0], [0, 3.17, 0], [0, 0, 3.15]]}, {"site": "V", "mean": 3.8, "tensor": [[4.23, 0, 0], [0, 4.31, 0.39], [0, -0.7, 2.87]]}, {"site": "O1", "mean": -1.92, "tensor": [[-2.54, -1.74, -0.14], [-1.74, -2.54, 0.14], [-0.07, 0.07, -0.68]]}, {"site": "O2", "mean": -1.64, "tensor": [[-1.7, 0.59, 1.09], [0.6, -1.39, -0.6], [0.98, -0.59, -1.85]]}]}, "structure": {"origin_choice": 2, "cell": {"a": 10.561, "c": 4.97}, "sites": [["Na", "4e", 0, 0, 0], ["Sr", "2a", 0.25, 0.25, 0], ["V", "8l", 0.5332, 0.25, 0.5], ["O", "8m", 0.1326, 0.8674, 0.3451], ["O", "16n", 0.0529, 0.1818, 0.2651]], "relaxed_in": "r²SCAN", "starting_structure": "a measured one from the Crystallography Open Database"}, "ground_state": {"method": "r²SCAN", "program": "dft", "energy_above_hull_meV_per_atom": 0, "magnetic_order": "none"}, "run_times": {"this_property": ["HSE06 single point (38 atoms, 4 k-points): 19 s on 16 vCPUs (AMD EPYC).", "HSE06 DFPT permittivity and Born charges with their ground state (38 atoms, 4 k-points, further k-points of its own for the field's response): 97 s on 16 vCPUs (AMD EPYC).", "Together these used 31 vCPU-minutes."]}}